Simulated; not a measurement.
{"material": "amorphous Ta₄₀Ti₃₆Si₂₄", "nominal_atomic_percent": {"Si": 24.0, "Ta": 40.0, "Ti": 36.0}, "how_its_cells_were_made": "The learned potential PET-MAD-S 1.6 cooled 6 melts of about 100 atoms (starting temperature 2700 to 3100 K) at 30 to 34 K/ps, with its pressure corrected to DFT's, to 45% of their starting temperature, and then to 300 K in a few ps. VASP, in r²SCAN at one k-point, without spin, then relaxed each glass's atoms and volume at 0 K. So fast a quench leaves more disorder than a real glass has, and the composition may really crystallise or unmix.", "cell": "Number 2 of 6. One cell's values scatter about the glass's.", "atoms_in_the_cell": {"Si": 24, "Ta": 40, "Ti": 36}, "structure": {"method": "A learned potential's quench, relaxed in r²SCAN by VASP.", "cubic_cell_side_angstrom": 11.881, "positions_angstrom": {"Si": [[8.62, 4.53, 6.23], [5.72, 0.26, 1.37], [3.6, 0.15, 4.45], [7.88, 3.32, 0.47], [2.63, 6.43, 1.93], [6.38, 9.89, 4.4], [6.33, 3.03, 3.9], [5.47, 5.77, 9.49], [4.09, 2.25, 3.21], [9.49, 11.62, 1.08], [3.15, 8.43, 8.21], [5.4, 9.19, 8.11], [9.7, 8.18, 9.18], [3.38, 1.52, 8.16], [11.73, 4.56, 0.25], [8.73, 11.15, 3.49], [6.78, 8.43, 11.62], [0.87, 5.63, 7.04], [11.83, 2.43, 9.16], [11.75, 8.54, 0.0], [0.88, 1.47, 2.04], [2.46, 11.42, 11.45], [8.23, 2.09, 9.13], [11.42, 1.67, 5.5]], "Ta": [[2.21, 9.09, 1.24], [7.2, 2.25, 6.56], [8.97, 8.8, 4.44], [7.58, 0.85, 11.39], [11.17, 4.33, 5.47], [5.15, 7.53, 1.52], [1.97, 9.16, 10.35], [11.33, 7.44, 5.55], [1.46, 5.56, 4.13], [6.23, 3.38, 10.4], [7.14, 5.81, 11.55], [5.42, 2.84, 1.2], [11.26, 0.2, 7.61], [9.07, 0.25, 5.78], [10.62, 9.46, 2.3], [10.21, 6.53, 11.11], [9.08, 9.71, 11.31], [7.97, 1.53, 2.33], [8.38, 7.43, 1.68], [1.45, 3.0, 7.11], [10.09, 9.45, 7.05], [1.3, 8.39, 3.71], [11.29, 10.13, 9.69], [4.67, 10.17, 0.13], [3.97, 9.59, 5.86], [1.82, 2.45, 4.28], [0.36, 7.56, 8.77], [3.33, 4.95, 6.03], [3.95, 7.26, 4.2], [8.16, 7.1, 6.54], [6.46, 10.48, 10.02], [4.41, 2.36, 5.76], [0.92, 2.19, 11.51], [3.77, 10.91, 9.03], [5.87, 1.18, 8.76], [9.69, 3.75, 10.5], [10.34, 0.75, 10.39], [7.24, 10.07, 1.76], [10.15, 5.91, 7.88], [9.49, 4.93, 1.53]], "Ti": [[9.07, 2.89, 4.42], [1.37, 0.32, 9.35], [7.63, 4.72, 8.51], [4.72, 3.81, 8.04], [2.6, 3.45, 9.98], [8.61, 11.36, 8.67], [3.18, 0.48, 1.76], [4.23, 4.74, 3.27], [4.35, 10.03, 2.88], [4.51, 7.9, 10.43], [6.61, 7.42, 4.07], [6.19, 4.97, 5.52], [11.74, 6.59, 1.96], [6.83, 5.1, 2.42], [0.11, 11.18, 0.54], [1.62, 6.42, 11.37], [6.17, 0.5, 4.0], [1.14, 9.91, 7.37], [10.31, 2.16, 0.91], [11.35, 10.58, 5.01], [2.27, 3.76, 1.53], [4.33, 1.22, 10.99], [5.31, 11.7, 6.55], [1.45, 11.1, 3.45], [2.83, 5.91, 8.83], [4.28, 5.21, 11.86], [11.54, 3.6, 2.85], [5.13, 6.88, 7.13], [2.0, 0.31, 6.36], [0.21, 4.86, 9.49], [7.32, 9.77, 6.7], [9.27, 5.97, 4.1], [9.99, 2.78, 7.47], [10.75, 0.67, 3.19], [2.18, 7.54, 6.17], [7.31, 7.74, 9.15]]}}, "density": {"method": "The volume that VASP's r²SCAN gave after the learned potential's quench.", "known_error": "Against 31 measured amorphous metals it was 3% high on average, and its root-mean-square error in a change was 9%.", "g_per_cm3": 9.54}, "resistivity": {"method": "Calculated by the Kubo–Greenwood formula, in r²SCAN without spin, by our plane-wave PAW DFT code, at 500 eV on a shifted 3×3×3 mesh. The formula's delta function is broadened to a half-width of 0.1 eV at 1/e of its height. The conductivity is averaged over the axes. The structure is VASP's relaxed one, with no thermal motion, so the temperature enters only by the Fermi function. Spin–orbit coupling, localisation beyond the cell, and a real sample's impurities, voids and surfaces are left out.", "known_error": "It narrowly missed our bar on 93 measured amorphous metals with under 40% of Mn, Fe and Co. It was about 10% low on average, and the root-mean-square error of the logarithm was 26% (32% among films), against 53% for one constant. By a split made afterwards, the 71 that are based on transition metals give 21% against 28%, with 83% of clearly different pairs in the right order, where our bar is 85%. All ten that measure over 300 µΩ cm came out at 0.4 to 0.7 of that. Only one of the 93 held nitrogen, and none was a boride or phosphide of an early transition metal.", "cautions": ["Some of these results are doubtful; see the notes after them."], "at_300_k_microohm_cm": 194.0, "at_other_broadenings_microohm_cm": {"0.05 eV": 216.0, "0.2 eV": 183.0, "0.4 eV": 176.0}, "notes_on_the_results": {"cautions": ["In this cell, the program found no broadening at which the conductivity is level at 300 K.", "Among the checked alloys that were calculated at 100 to 200 µΩ cm, one constant did as well as this method (22%), so a small difference from another such alloy may not be real."]}}, "density_of_states": {"method": "Our sums over the same levels, in r²SCAN without spin, by our plane-wave PAW DFT code, each broadened by exp(−x²/s²) with s = 0.15 eV, and counting both spins.", "known_error": "It wasn't checked against measurements. A measured Sommerfeld coefficient is larger than the bare one, by the electrons' coupling to vibrations and spins.", "at_the_fermi_level_per_ev_and_atom": 0.73}, "run_times": ["r²SCAN ground state and Kubo–Greenwood sums in our DFT code (100 atoms): 309 s on 16 vCPUs (AMD EPYC)."]}